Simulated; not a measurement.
{"formula": "CaMgZn2Ga2", "space_group": "P-3m1", "property": "optical response and colour of a metal", "method": {"name": "r²SCAN", "program": "dft", "known_error": "In our tests on 21 metals, its reflectance near 633 nm missed the measured one by 4 percentage points in the median, but by 19 to 28 in copper, TiN and AuAl₂, and in an earlier test by 38 in VN."}, "notes": ["The spectrum is that of independent particles, without local fields or spin–orbit coupling. The free electrons' damping isn't calculated, but taken as 0.1 eV. The transitions between bands are smeared by 0.1 eV, and their lifetimes, which would smooth peaks and dips, are left out.", "A reflectance is a flat surface's at normal incidence, and the colour is that of its mirror reflection in daylight. They and ε are means over polarisations. The film is free-standing and has that mean ε, and the sunlight is AM1.5G. The sphere is far smaller than the wavelength, and a value for a range is a mean over photon energy.", "The lowest plasmon is taken as the first energy at which ε₁ rises through zero with an ε₂ under 2, or under 5 if that zero is sharp. The strongest peak of energy loss can lie far higher. Over 8 eV ε₁ often grazes zero, so the plasmon can be many eV wide, and another zero could have counted. Its energy hasn't been tested against measurement."], "values": {"unscreened_plasma_energy_of_free_electrons_eV": 5.25, "polarisation_of_plasmon_and_onset": "none, as they are those of the mean ε", "lowest_plasmon_eV": 13.02, "interband_onset_eV": null, "reflectance_percent": {"450 nm": 65, "550 nm": 59, "633 nm": 58, "650 nm": 58}, "permittivity_at_633_nm": {"ε1": 3.8, "ε2": 26}, "interband_ε2": {"0.5 eV": 51, "0.75 eV": 29, "1 eV": 23, "1.25 eV": 27, "1.5 eV": 20, "2 eV": 26, "3 eV": 15, "5 eV": 6.3}, "colour_CIELAB": {"L*": 82, "a*": 0, "b*": -4, "C*": 4}, "sunlight_absorbed_by_an_opaque_piece_percent": 37, "daylight_through_a_10_nm_film_percent": 15, "width_of_hyperbolic_range_eV": 0.0, "absorption_of_a_small_sphere_in_water_um2_per_um3": {"400 to 700 nm": 12, "700 to 1350 nm": 5.6}, "mean_interband_ε2_from_800_to_2500_nm": 28}, "structure": {"cell": {"a": 4.335, "c": 7.082}, "sites": [["Ca", "1a", 0, 0, 0], ["Mg", "1b", 0, 0, 0.5], ["Zn", "2d", "1/3", "2/3", 0.2912], ["Ga", "2d", "1/3", "2/3", 0.7238]], "relaxed_in": "r²SCAN", "starting_structure": "a calculated one from the Alexandria database"}, "ground_state": {"method": "r²SCAN", "program": "dft", "energy_above_hull_meV_per_atom": 44, "magnetic_order": "none"}, "notes_on_the_results": {"notes": ["The free electrons' plasma energy is 5.25 eV (5.3 across c and 5.2 along c). The mean ε₁ first rises through zero at 1.23 eV, but with an ε₂ of 27 that is too damped to count as a plasmon. The lowest zero that is sharp, or has little loss, is the plasmon at 13.02 eV.", "Up to 8 eV, the mean ε₂ of the transitions between bands has a local peak of 29 at 2.3 eV. It is already over 1 at 0.3 eV, the lowest energy that is looked at, so no onset is given. A clear window, in which it stays under 1 just above the plasmon, is looked for only where the plasmon lies under 5 eV.", "At 633 nm, by axis, ε is 9.0 + 32i across c and −6.7 + 15i along c.", "Between 0.5 and 5 eV, a small sphere of it in water absorbs with its most prominent peak at 1.46 eV, where its cross-section for each volume is 8.5 μm² per μm³ and ε is −0.52 + 13i for the polarisation that absorbs most. By 5 eV that cross-section has risen further, to 77. The sphere's plasmon needs ε₁ near −3.5 and a small ε₂.", "From 1.47 eV to 2.24 eV, ε₁ is negative for one polarisation and positive for another, and that is the widest of several such stretches. But to count as hyperbolic it has to be larger in size than ε₂ in both, and no such range is 0.05 eV wide. Within that stretch it comes nearest at 1.68 eV, where ε is 12 + 19i across c and −15 + 16i along c."]}, "run_times": {"this_property": ["r²SCAN single point with independent-particle optics (6 atoms, 600 k-points, 75 bands, k·p interpolation between the k-points): 58 s on 4 vCPUs (AMD EPYC)."]}}